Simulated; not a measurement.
{"formula": "Hf2NiSi3", "space_group": "Fmmm", "property": "electric field gradients and quadrupole couplings", "method": {"name": "r²SCAN", "program": "our DFT code", "known_error": "In our tests on 74 crystals, 83 quadrupole couplings of various elements lay typically 10% from the measured ones, and within 25% four times in five, though small ones can be far off."}, "notes": ["The gradients are for atoms at rest. Vzz is the tensor's principal value of largest size. A coupling is the size of eQVzz/h, for the isotope's tabulated quadrupole moment Q (Stone, IAEA, INDC(NDS)-0833, 2021). A site's number counts its element's sites in the structure's order.", "Spin–orbit coupling is left out, which can move the gradients at and beside Hf. In our tests it moved some heavy elements' by next to nothing, and Bi's in Bi₂Se₃ by over half.", "The gradient at Ni is less sure than the known error says. In our repeats of gradients over 0.3 × 10²¹ V/m² that passed our other checks, our DFT code's and VASP's sizes differed by over a quarter at 17 of 48 sites of Ni and 12 of 44 of Ir, against 4% of all others."], "caution": "Some of these results are doubtful; see the notes after them.", "values": {"sites": {"Hf1": {"Vzz_1e21_V_per_m2": 12.3, "asymmetry": 0.36, "Vzz_axis": "along c", "isotope": "177Hf", "quadrupole_coupling_size_MHz": 1006, "highest_NQR_line_MHz": 213}, "Hf2": {"Vzz_1e21_V_per_m2": 10.0, "asymmetry": 0.08, "Vzz_axis": "along b", "isotope": "177Hf", "quadrupole_coupling_size_MHz": 819, "highest_NQR_line_MHz": 175}, "Ni": {"Vzz_1e21_V_per_m2": -5.23, "asymmetry": 0.03, "isotope": "61Ni", "quadrupole_coupling_size_MHz": 20.5, "highest_NQR_line_MHz": 10.3}, "Si1": {"Vzz_1e21_V_per_m2": 1.47, "asymmetry": 0.98}, "Si2": {"Vzz_1e21_V_per_m2": -1.75, "asymmetry": 0.68}}}, "structure": {"cell": {"a": 7.251, "b": 7.666, "c": 13.277}, "sites": [["Hf", "8f", 0.25, 0.25, 0.25], ["Hf", "8g", 0.2402, 0, 0], ["Ni", "8i", 0, 0, 0.334], ["Si", "8i", 0, 0, 0.173], ["Si", "16m", 0, 0.2412, 0.4138]], "relaxed_in": "r²SCAN", "starting_structure": "a calculated one from the Alexandria database"}, "ground_state": {"method": "r²SCAN", "program": "our DFT code", "energy_above_hull_meV_per_atom": 80, "magnetic_order": "none"}, "notes_on_the_results": {"notes": ["At Ni, Si1 and Si2, a coarser mesh of k-points may change the gradient by up to a quarter, or by 0.04 × 10²¹ V/m² where it is small.", "Where the asymmetry is near 1, Vzz's sign and axis say little."]}, "run_times": {"this_property": ["Our DFT code, r²SCAN single point with electric field gradients, 2 runs (12 atoms): 9 s (512 k-points) and 13 s (1,125 k-points) on 16 vCPUs (AMD EPYC)."]}}